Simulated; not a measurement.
{"formula": "GePO3F", "space_group": "P2_1/c", "property": "band gap under pressure", "method": {"name": "r²SCAN+rVV10, from cells of slightly less and more volume with the shape and atoms relaxed, at 0 K", "program": "dft", "known_error": "In our tests of r²SCAN on nine mostly stiff crystals without moments, the gap's dE/d ln V was on average 1.0 eV from the measured one and its dE/dP 7 meV per GPa, though a soft crystal's error per GPa can be many times that."}, "notes": ["Its molecules, chains or layers are only weakly bound to one another, so the modulus, and any slope per GPa, is rough.", "The remaining notes are on the crystal's structure and ground state.", "The gap in r²SCAN+rVV10 is typically 20 to 30% too narrow, by our tests."], "values": {"gap_slope_with_pressure_meV_per_GPa": -88.5, "gap_slope_with_log_volume_eV": 1.51, "least_direct_gap_slope_with_log_volume_eV": 1.51, "hydrostatic_bulk_modulus_GPa": 17.0}, "structure": {"cell": {"a": 4.5, "b": 12.411, "c": 6.158, "beta": 100.85}, "sites": [["Ge", "4e", -0.0003, 0.133, 0.2981], ["P", "4e", 0.4044, 0.6485, 0.8403], ["O", "4e", 0.2135, 0.7317, 0.6985], ["O", "4e", 0.2344, 0.5812, 0.9838], ["O", "4e", 0.2976, 0.1944, 0.5375], ["F", "4e", 0.4883, 0.5675, 0.6695]], "relaxed_in": "r²SCAN+rVV10", "starting_structure": "a guess, made by putting other elements into another crystal's structure, and relaxing or resizing it with learned potentials"}, "ground_state": {"method": "r²SCAN+rVV10", "program": "dft", "energy_above_hull_meV_per_atom": 0, "band_gap_eV": 4.53, "magnetic_order": "none"}, "notes_on_the_results": {"notes": ["With 2% less and more volume (steps of 0.02 in ln V), and the shape and atoms relaxed, the pressure changes by +0.37 and −0.31 GPa, which is a bulk modulus of 17.0 GPa. Each 1% of volume changes a by 0.14%, b by 0.37% and c by 0.57%, and the angles too.", "The r²SCAN+rVV10 gap changes by −30 meV when squeezed and by +30 meV when stretched, so dE/d ln V is 1.51 eV and dE/dP is −88.5 meV per GPa.", "The gap stays direct, so the least direct gap has nearly the same slope."]}, "run_times": {"this_property": ["r²SCAN+rVV10 relaxation in a fixed cell, 7 runs (24 atoms, 120 k-points): from 16 s (1 step) to 40 s (6 steps) on 16 vCPUs (AMD EPYC), summing to 3.5 min.", "r²SCAN+rVV10 single point with band energies, 3 runs (24 atoms, 30 k-points, bands at 42 k-points): 9 to 11 s each on 16 vCPUs (AMD EPYC), summing to 30 s.", "Together these used 64 vCPU-minutes."]}}